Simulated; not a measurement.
{"formula": "Eu(OH)3", "space_group": "P6_3/m", "property": "lattice thermal conductivity", "of": {"temperature_K": 300}, "method": {"name": "the phonons' Boltzmann equation by relaxation times, with three-phonon and isotope scattering but none by spins, and wave-like tunnelling between branches, on forces from r²SCAN", "program": "The DFT code and phono3py 4.13, with our own scripts for the force constants", "known_error": "In our tests near 300 K, some in PBEsol, crystals that were too anharmonic for this method or had imaginary modes came out at 0.3 to 4 times the measured value."}, "notes": ["The crystal is taken as perfectly ordered, and any mixing of its elements on one kind of site, as in a solid solution, would usually lower the conductivity, and greatly if their masses differ widely.", "The forces are those of the ferromagnetic state that was calculated, at 0 K. Heat that the spins carry is left out, and so is their scattering of phonons. That scattering would lower the lattice's part, above all where the spins are disordered. In our test at 300 K, MnF₂, MnO and MnTe, and NiO and Fe₂O₃ with a U, came out at 0.7 to 1.4 times their measured conductivities, but Cr₂O₃ at 3.4 times.", "Hydrogen's zero-point motion is large, and its effect on the force constants is left out.", "The remaining notes are on the crystal's structure and ground state.", "r²SCAN puts Eu's filled 4f levels too high, which narrows the gap of a compound of divalent Eu or closes it, and its volume can be 5% too small. It also binds trivalent Eu too weakly, by about 0.6 eV for each Eu atom beyond its usual error, in our test against measurement.", "Beside the open 4f shell of trivalent Ce, Eu or Yb, the gap in r²SCAN usually opens at the 4f levels, and was 4 to 8 times too narrow in our tests on five oxides.", "r²SCAN can choose the wrong magnetic order, or give one to a crystal that really has none."], "caution": "Some of these results are doubtful; see the notes after them.", "structure": {"cell": {"a": 6.36, "c": 3.643}, "sites": [["Eu", "2c", "1/3", "2/3", 0.25], ["O", "6h", 0.3935, 0.0833, 0.25], ["H", "6h", 0.2762, 0.137, 0.25]], "relaxed_in": "r²SCAN", "starting_structure": "a calculated one from the Alexandria database"}, "values": {"conductivity_W_per_m_K": null}, "ground_state": {"method": "r²SCAN", "program": "dft", "energy_above_hull_meV_per_atom": 0, "magnetic_order": "ferromagnetic", "kind_of_order_is_decided_in_this_method": false}, "notes_on_the_results": {"notes": ["The conductivity isn't settled, since the fitted force constants give imaginary phonons, among them one of 99i cm⁻¹ at Γ, moving the atoms mostly along c, with 47% of its kinetic energy on O and 45% on H. That may be the fit's error or a real instability.", "With the imaginary modes simply left out, phono3py gives 1.6 W/(m K) at 300 K, as a mean over directions, with principal values from 1.3 to 2.3. That is by relaxation times and tunnelling, and without four-phonon scattering. It may be far off, and counts as no value. In our test in DFT, five real crystals with modes of up to 110i cm⁻¹ came out at 0.3 to 1.9 times their measured conductivities.", "A separate calculation of its harmonic spectrum, by frozen waves, found no imaginary mode at its own wavevectors.", "The remaining notes are on the crystal's structure and ground state.", "Learned potentials relaxed some other structures of this formula and put them higher, and DFT didn't calculate them, so one may still be lower.", "Its Eu has a moment of about 6 μB, which marks it as trivalent, or nearly so. The real trivalent ion has no moment in its ground state, since its orbital moment, which is left out here, cancels its spin. r²SCAN also puts its one empty majority-spin 4f level at or just above the Fermi level, which closes any real gap or makes it far too narrow.", "The magnetic order is undecided, since the lowest states are too close to rank with confidence.", "A distortion to a lower symmetry strains the crystal by up to 0.5% and shifts atoms by up to 0.04 Å, which is averaged out in the structure that is given."]}, "run_times": {"this_property": ["Drawing of randomly displaced supercells: 1 s on 4 vCPUs (AMD EPYC).", "r²SCAN single point, 90 runs (spin-polarised): from 28 s (42 atoms, 48 k-points) to 3.4 min (70 atoms, 72 k-points) on 16 vCPUs, summing to 2.0 h.", "PBEsol+U single point, 4 runs (14 atoms, spin-polarised): from 9 s (45 k-points, light settings) to 30 s (80 k-points) on 4 vCPUs (Intel Xeon), summing to 70 s.", "PBEsol+U search for the lowest filling of the orbitals, 2 runs (14 atoms, 24 k-points, spin-polarised, light settings): 5 to 75 s each on 4 vCPUs (Intel Xeon).", "PBEsol+U relaxation, 2 runs (14 atoms, spin-polarised): 10 s (80 k-points, 8 steps) and 32 s (288 k-points, 2 steps) on 16 vCPUs (Intel Xeon).", "PBEsol+U single point with band energies, 2 runs (14 atoms, 288 k-points, spin-polarised): 14 s (bands at 162 k-points) and 16 s (bands at 10 k-points) on 16 vCPUs (Intel Xeon).", "PBEsol+U DFPT permittivity and Born charges with their ground state (14 atoms, 120 k-points, 480-point k-mesh for the field's response in a reduced basis, 800-point k-mesh for the sum of the electric susceptibility, spin-polarised): 3.5 min on 16 vCPUs (Intel Xeon).", "phono3py, harmonic phonons, after a fit of force constants to given forces (14 atoms, 539 q-points): 42 s on 16 vCPUs (Intel Xeon).", "phono3py, phonon Boltzmann transport by relaxation times with three-phonon scattering, after a fit of force constants to given forces (14 atoms, 539 q-points): 1.7 min on 16 vCPUs (Intel Xeon).", "Together these used 33 vCPU-hours."]}}